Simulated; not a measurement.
{"material": "amorphous SiO₂/largely crystalline HfO₂ with an oxide layer of 50% Al and 50% Y", "family": "dipole layers between amorphous silica and largely crystalline hafnia", "design": {"dopant": "Y", "codopant": "Al", "share": 50}, "added_cations_1e14_per_cm2": {"Al": 3.63, "Y": 3.63}, "method": "Learned potentials made this structure. NEP89 quenched the two films, and PET-MAD relaxed them, and then, with every mass set to 25 u, melted the middle of the stack at 5000 K, held it at 3200 K for 4.5 ps, cooled it to 1400 K in 9 ps and then to 100 K, and relaxed it. r²SCAN at 500 eV (PAW, Γ point, dipole correction) then relaxed it for up to 12 steps, towards 0.12 eV/Å. Atoms tagged 0 stayed where the potentials put them, and those tagged 2 moved as one body. The undoped stacks' and crystalline oxides' values were calculated beforehand in the DFT code, with the same PAW files. A threshold shift is the vacuum step of a blank, which is the same stack with a layer of HfO₂, less this stack's.", "check_against_measurements": "This method missed its check: for six elements, differences between mean shifts were 0.32 V off, where 0.25 was allowed and predicting no change gives 0.44. That supports a large change's direction, and not its size. The other quantities are unchecked. Measured with Al alone, in other stacks: +40 mV for each 10¹⁴/cm² (Suarez-Segovia et al., IEEE Electron Device Letters), and +0.12 V for 0.56 nm of its oxide (Zheng et al., IEEE Transactions on Electron Devices, 2022). Measured with Y alone, in other stacks: −0.14 V for 0.1 nm of its oxide, and −0.22 V for 0.7 nm (Zheng et al., IEEE Transactions on Electron Devices, 2022).", "limits": "There is no silicon channel, gate metal or fixed charge, and the layer was put at the interface by hand. The potentials have no explicit long-range electrostatics. PET-MAD's energies favour large dipoles more than r²SCAN's do, so it probably exaggerates differences between layers. The slab's free faces can set its gap. The melt's height is fixed by an assumed volume for each oxide, which the added thickness mostly repeats.", "note": "This is one small glass. Its step scatters from glass to glass by 0.6 to 1.2 V, depending on the layer, so only the mean of many is a prediction. A state's shares are as the DFT code divides it among the atoms, and another division would give other shares.", "zero_of_the_shifts": "The blank only adds HfO₂ to HfO₂, which should shift nothing, yet its vacuum step lies 0.26 ± 0.05 V from that of the stack with no layer, for an unknown cause. So the zero of these shifts is unsure by about that much, and those from the blank were mostly more negative than the measured ones. This layer's mean shift is negative from the blank and positive from the stack with no layer, so the calculation doesn't show which way it moves a threshold.", "threshold_shift_of_all_cells_V": {"mean": -0.181, "standard_error": 0.07, "cells": 128, "mean_from_the_stack_with_no_layer": 0.084}, "r2SCAN": {"vacuum_step_hafnia_less_silica_eV": -1.411, "slab_gap_eV": 4.354, "highest_filled_state_shares": {"O": 0.95, "Si": 0.01, "Hf": 0.02, "Y": 0.02, "Al": 0.0}, "lowest_empty_state_shares": {"O": 0.39, "Si": 0.0, "Hf": 0.61, "Y": 0.0, "Al": 0.0}, "threshold_shift_V": 0.864, "largest_force_left_eV_per_angstrom": 0.634, "dopants": {"Al": {"effective_coordination_number": 4.41, "oxygen_bond_angstrom": 1.813, "share_of_its_oxygens_on_Si": 0.5, "share_of_its_oxygens_on_Hf": 0.75}, "Y": {"effective_coordination_number": 4.26, "oxygen_bond_angstrom": 2.218, "share_of_its_oxygens_on_Si": 0.58, "share_of_its_oxygens_on_Hf": 0.63}}, "Si_O_Si_bridges": 38, "oxygens_on_one_Si": 21, "O_O_bonds": 0}, "structure_from_the_learned_potentials": {"cell_angstrom": [10.5, 10.5, 29.0], "elements": "O O Si Si O O O O O Si O O O Si Si Si O O Si O Si O O Si O Si O Si O O O O O O O Si Si O Si O Si Si Si O O O Si Si O Si O O O O Si O O Si O O O O O O Si O O O O O Si O Hf O O O O Hf Hf Hf O O O O O Hf O Hf O Hf O O O O Hf Hf O O Hf O O O Hf Hf Hf O O O O Hf O O Hf O O Hf Hf O O O O O O O O Hf O Hf O O O O Hf O O O Hf Hf O Hf O O Hf O O Y O Al Y Al O O Y Al O Al O Y O O O O O O", "tags": "01011100010100111110101100111011011000000010000101000001101110110101001122121222111121212111222212121112122211222112112212211112111212212221121211111111111111111111", "positions_angstrom": [[4.548, 9.423, 6.333], [1.644, 0.735, 13.239], [1.286, 8.733, 8.942], [2.719, 1.884, 12.467], [3.856, 1.658, 13.644], [3.794, 1.915, 11.162], [8.358, 1.677, 8.503], [8.595, 7.397, 7.797], [8.01, 4.345, 7.608], [4.102, 5.48, 10.154], [7.079, 8.586, 5.844], [4.876, 4.017, 9.95], [4.397, 6.359, 8.72], [4.321, 5.8, 7.224], [6.869, 10.458, 11.866], [2.093, 10.038, 14.383], [9.217, 8.577, 10.199], [7.872, 3.928, 11.251], [9.186, 4.565, 10.634], [0.946, 1.65, 8.485], [9.373, 7.288, 9.223], [2.76, 8.645, 8.255], [5.879, 1.56, 9.697], [6.492, 2.666, 16.262], [8.089, 6.135, 5.617], [7.242, 4.876, 6.264], [7.391, 10.365, 10.323], [4.525, 2.434, 9.781], [2.337, 0.17, 15.897], [6.336, 0.711, 5.361], [6.449, 1.293, 12.658], [4.594, 6.328, 11.448], [6.229, 2.314, 7.401], [8.023, 3.212, 16.587], [2.227, 3.463, 12.906], [0.662, 1.818, 6.875], [0.393, 9.435, 6.268], [3.767, 2.085, 8.335], [6.037, 2.273, 5.803], [2.039, 2.406, 6.299], [8.977, 3.139, 8.072], [6.831, 1.205, 8.401], [0.881, 0.978, 9.963], [0.237, 0.528, 5.968], [6.647, 10.227, 7.78], [4.456, 2.57, 5.662], [3.451, 2.866, 6.918], [8.908, 9.996, 10.807], [1.895, 8.942, 5.826], [8.504, 0.34, 17.828], [9.952, 2.892, 6.79], [6.951, 3.549, 5.292], [3.434, 4.455, 7.2], [9.718, 8.455, 5.674], [8.378, 7.651, 6.209], [1.436, 2.113, 11.042], [0.665, 5.324, 14.617], [3.227, 8.516, 6.681], [9.89, 0.705, 10.522], [10.446, 4.632, 11.629], [9.767, 3.686, 9.365], [3.613, 6.975, 6.353], [2.994, 3.956, 15.893], [7.201, 5.256, 18.213], [6.135, 9.835, 6.283], [8.828, 6.037, 10.027], [0.512, 7.299, 9.119], [3.464, 9.367, 13.844], [0.296, 9.447, 7.881], [5.799, 5.492, 6.658], [4.406, 4.873, 15.886], [1.508, 9.941, 10.062], [1.507, 0.138, 22.179], [5.342, 8.892, 21.7], [6.546, 7.146, 20.125], [0.138, 0.141, 23.652], [1.298, 7.201, 20.062], [9.344, 1.887, 23.279], [1.506, 7.138, 22.178], [9.344, 8.886, 23.282], [5.9, 8.937, 14.768], [8.448, 10.041, 12.409], [1.347, 3.596, 20.048], [1.009, 8.837, 17.956], [5.387, 7.141, 23.658], [5.293, 8.691, 19.54], [8.199, 0.137, 23.707], [2.587, 7.396, 18.271], [2.619, 1.888, 21.895], [5.495, 5.445, 19.42], [5.732, 7.909, 17.734], [4.078, 6.931, 19.588], [0.139, 7.14, 23.652], [8.198, 3.638, 23.706], [4.091, 8.886, 23.283], [6.755, 7.138, 22.184], [4.491, 6.017, 14.785], [0.091, 5.393, 21.694], [10.485, 2.1, 19.562], [7.867, 1.888, 21.895], [5.68, 9.475, 12.295], [6.001, 0.125, 19.995], [6.843, 8.749, 16.442], [1.506, 3.638, 22.178], [5.194, 0.29, 13.994], [8.198, 7.137, 23.708], [5.387, 0.14, 23.656], [7.868, 5.389, 21.894], [8.637, 2.529, 14.068], [2.75, 3.63, 18.21], [7.869, 8.887, 21.896], [5.387, 3.64, 23.658], [4.091, 5.387, 23.284], [2.396, 7.239, 16.371], [0.985, 0.197, 19.87], [4.092, 1.886, 23.284], [2.163, 0.206, 17.881], [9.45, 0.324, 16.535], [0.092, 8.892, 21.695], [5.341, 5.392, 21.7], [9.754, 5.426, 16.911], [0.138, 3.639, 23.65], [2.946, 3.638, 23.706], [3.608, 1.591, 18.428], [6.116, 2.579, 17.847], [5.237, 1.979, 19.574], [4.1, 3.796, 19.676], [6.756, 0.137, 22.184], [1.187, 2.11, 17.967], [6.649, 3.556, 20.046], [0.508, 2.761, 15.118], [2.947, 0.137, 23.706], [0.197, 5.4, 19.558], [0.091, 1.892, 21.693], [2.62, 8.888, 21.892], [9.398, 6.944, 19.147], [9.343, 5.388, 23.28], [6.755, 3.638, 22.184], [5.34, 1.893, 21.7], [9.393, 4.183, 15.217], [8.489, 7.682, 16.538], [2.946, 7.137, 23.705], [10.38, 8.752, 19.605], [2.619, 5.388, 21.893], [8.87, 9.769, 18.993], [0.42, 7.224, 15.665], [1.743, 5.396, 18.283], [1.495, 4.011, 11.297], [7.044, 3.566, 13.108], [1.721, 3.91, 14.616], [2.556, 4.995, 10.371], [3.493, 9.317, 18.647], [4.708, 7.541, 13.259], [8.49, 6.35, 17.702], [9.371, 3.907, 19.343], [7.789, 3.492, 18.498], [6.186, 1.371, 15.372], [9.985, 0.956, 14.515], [0.724, 9.173, 14.488], [4.407, 5.098, 17.526], [8.072, 5.124, 14.193], [5.656, 3.85, 15.498], [8.609, 1.734, 18.706], [7.004, 10.445, 17.393]]}, "structure_after_r2SCAN": {"cell_angstrom": [10.5, 10.5, 29.0], "elements": "O O Si Si O O O O O Si O O O Si Si Si O O Si O Si O O Si O Si O Si O O O O O O O Si Si O Si O Si Si Si O O O Si Si O Si O O O O Si O O Si O O O O O O Si O O O O O Si O Hf O O O O Hf Hf Hf O O O O O Hf O Hf O Hf O O O O Hf Hf O O Hf O O O Hf Hf Hf O O O O Hf O O Hf O O Hf Hf O O O O O O O O Hf O Hf O O O O Hf O O O Hf Hf O Hf O O Hf O O Y O Al Y Al O O Y Al O Al O Y O O O O O O", "tags": "01011100010100111110101100111011011000000010000101000001101110110101001122121222111121212111222212121112122211222112112212211112111212212221121211111111111111111111", "positions_angstrom": [[4.548, 9.423, 6.333], [1.511, 0.674, 12.958], [1.286, 8.733, 8.942], [2.636, 1.841, 12.321], [3.704, 1.515, 13.54], [3.763, 1.829, 11.078], [8.358, 1.677, 8.503], [8.595, 7.397, 7.797], [8.01, 4.345, 7.608], [4.07, 5.448, 10.098], [7.079, 8.586, 5.844], [4.852, 3.986, 9.963], [4.397, 6.359, 8.72], [4.321, 5.8, 7.224], [6.738, 10.52, 11.659], [1.961, 9.956, 14.04], [9.23, 8.567, 10.236], [7.826, 3.901, 11.049], [9.178, 4.561, 10.576], [0.946, 1.65, 8.485], [9.374, 7.298, 9.222], [2.76, 8.645, 8.255], [5.886, 1.563, 9.698], [6.502, 2.36, 15.869], [8.089, 6.135, 5.617], [7.242, 4.876, 6.264], [7.404, 10.363, 10.179], [4.514, 2.41, 9.759], [2.29, 0.018, 15.535], [6.336, 0.711, 5.361], [6.27, 1.318, 12.469], [4.599, 6.265, 11.374], [6.229, 2.314, 7.401], [7.994, 3.004, 16.192], [2.225, 3.434, 12.76], [0.662, 1.818, 6.875], [0.393, 9.435, 6.268], [3.767, 2.085, 8.335], [6.037, 2.273, 5.803], [2.039, 2.406, 6.299], [8.977, 3.139, 8.072], [6.831, 1.205, 8.401], [0.862, 0.959, 9.937], [0.237, 0.528, 5.968], [6.647, 10.227, 7.78], [4.456, 2.57, 5.662], [3.451, 2.866, 6.918], [8.877, 10.001, 10.767], [1.895, 8.942, 5.826], [8.25, 0.093, 17.514], [9.952, 2.892, 6.79], [6.951, 3.549, 5.292], [3.434, 4.455, 7.2], [9.718, 8.455, 5.674], [8.378, 7.651, 6.209], [1.424, 2.136, 10.935], [0.564, 5.187, 14.433], [3.227, 8.516, 6.681], [9.884, 0.704, 10.539], [10.407, 4.598, 11.615], [9.819, 3.713, 9.319], [3.613, 6.975, 6.353], [2.934, 3.685, 15.58], [7.21, 5.02, 17.789], [6.135, 9.835, 6.283], [8.834, 6.052, 10.026], [0.512, 7.299, 9.119], [3.303, 9.247, 13.473], [0.296, 9.447, 7.881], [5.799, 5.492, 6.658], [4.385, 4.523, 15.492], [1.493, 9.932, 10.06], [1.515, -0.045, 21.679], [5.35, 8.709, 21.2], [6.613, 6.965, 19.647], [0.146, -0.041, 23.152], [1.338, 6.977, 19.53], [9.352, 1.705, 22.78], [1.514, 6.955, 21.678], [9.352, 8.704, 22.782], [5.785, 8.737, 14.473], [8.321, 10.118, 12.337], [1.327, 3.415, 19.513], [1.08, 8.631, 17.453], [5.395, 6.958, 23.158], [5.598, 8.566, 18.832], [8.206, -0.045, 23.208], [2.669, 7.186, 17.749], [2.626, 1.705, 21.396], [5.533, 5.262, 18.961], [6.395, 7.499, 17.177], [4.25, 6.827, 18.908], [0.147, 6.958, 23.153], [8.206, 3.456, 23.207], [4.099, 8.704, 22.783], [6.763, 6.955, 21.684], [4.487, 5.606, 14.341], [0.099, 5.211, 21.195], [10.466, 1.87, 19.092], [7.874, 1.706, 21.396], [5.593, 9.479, 12.043], [6.077, -0.013, 19.632], [7.182, 8.719, 15.85], [1.514, 3.455, 21.679], [5.041, 0.129, 13.737], [8.206, 6.954, 23.209], [5.395, -0.043, 23.157], [7.875, 5.206, 21.395], [8.464, 2.52, 13.72], [2.726, 3.416, 17.842], [7.877, 8.705, 21.396], [5.395, 3.457, 23.158], [4.098, 5.205, 22.784], [2.51, 7.112, 15.827], [1.111, -0.03, 19.417], [4.099, 1.704, 22.785], [2.251, -0.013, 17.507], [8.719, -0.12, 15.959], [0.1, 8.71, 21.196], [5.348, 5.21, 21.201], [9.678, 5.19, 16.815], [0.146, 3.457, 23.151], [2.954, 3.456, 23.207], [3.604, 1.416, 18.025], [6.119, 2.329, 17.435], [5.227, 1.797, 19.157], [4.106, 3.62, 19.263], [6.764, -0.046, 21.685], [1.153, 1.85, 17.509], [6.656, 3.342, 19.585], [0.334, 2.601, 14.777], [2.954, -0.045, 23.207], [0.095, 5.213, 18.877], [0.099, 1.71, 21.194], [2.628, 8.706, 21.392], [9.341, 6.866, 18.706], [9.351, 5.205, 22.781], [6.763, 3.456, 21.684], [5.348, 1.711, 21.2], [9.272, 4.097, 14.905], [8.739, 7.477, 15.943], [2.953, 6.955, 23.206], [10.464, 8.54, 19.138], [2.627, 5.206, 21.394], [9.008, 9.671, 18.568], [0.427, 7.182, 15.311], [1.762, 5.222, 17.739], [1.45, 3.996, 11.188], [6.832, 3.636, 12.83], [1.595, 3.758, 14.415], [2.515, 4.992, 10.282], [3.716, 9.105, 17.986], [4.562, 7.398, 13.166], [8.326, 6.314, 17.286], [9.35, 3.62, 18.984], [7.784, 3.299, 18.086], [6.236, 0.949, 15.155], [9.72, 0.867, 14.081], [0.589, 9.096, 14.133], [4.45, 4.833, 17.088], [7.925, 5.099, 13.982], [5.586, 3.447, 15.062], [8.558, 1.53, 18.191], [6.744, 9.974, 17.413]]}, "run_times": ["melt and quench of 2 cells with the learned potential PET-MAD, 64 runs (164 atoms): 1,967 to 5,320 s each on 4 vCPUs (AMD EPYC, Intel Xeon).", "r²SCAN relaxation, 128 runs (164 atoms): 101 to 835 s each on 16 vCPUs (AMD EPYC, Intel Xeon).", "HSE06 single point, 4 runs (164 atoms): 487 to 615 s each on 16 vCPUs (AMD EPYC)."]}